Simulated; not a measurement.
{"formula": "CeTh2O6", "space_group": "P-3m1", "property": "electric field gradients and quadrupole couplings", "method": {"name": "r²SCAN", "program": "dft", "known_error": "In our tests on 74 crystals, 83 quadrupole couplings of various elements lay typically 10% from the measured ones, and within 25% four times in five, though small ones can be far off."}, "notes": ["The gradients are for atoms at rest. Vzz is the tensor's principal value of largest size. A coupling is the size of eQVzz/h, for the isotope's tabulated quadrupole moment Q (Stone, IAEA, INDC(NDS)-0833, 2021). A site's number counts its element's sites in the structure's order.", "Spin–orbit coupling is left out, which can move the gradients at and beside Ce and Th. In our tests it moved some heavy elements' by next to nothing, and Bi's in Bi₂Se₃ by over half.", "We haven't compared a gradient at Th with measurement, so the known error doesn't cover it.", "The remaining notes are on the crystal's structure and ground state.", "The gap in r²SCAN is typically 20 to 30% too narrow, by our tests.", "With spin–orbit coupling a gap in r²SCAN is usually too narrow, so it needn't be nearer the real one than the gap without."], "structure": {"cell": {"a": 3.928, "c": 9.596}, "sites": [["Ce", "1a", 0, 0, 0], ["Th", "2d", "1/3", "2/3", 0.3297], ["O", "2c", 0, 0, 0.2446], ["O", "2d", "1/3", "2/3", 0.0793], ["O", "2d", "1/3", "2/3", 0.585]], "relaxed_in": "r²SCAN", "starting_structure": "a calculated one from the Alexandria database"}, "values": {"sites": {"Ce": {"Vzz_1e21_V_per_m2": -2.43, "asymmetry": 0.0}, "Th": {"Vzz_1e21_V_per_m2": 1.78, "asymmetry": 0.0, "isotope": "229Th", "quadrupole_coupling_size_MHz": 134, "highest_NQR_line_MHz": 40.1}, "O1": {"Vzz_1e21_V_per_m2": 0.72, "asymmetry": 0.0, "Vzz_axis": "along c (towards a neighbouring Ce)", "isotope": "17O", "quadrupole_coupling_size_MHz": 0.448, "highest_NQR_line_MHz": 0.134}, "O2": {"Vzz_1e21_V_per_m2": -0.85, "asymmetry": 0.0, "Vzz_axis": "along c (towards a neighbouring Th)", "isotope": "17O", "quadrupole_coupling_size_MHz": 0.524, "highest_NQR_line_MHz": 0.157}, "O3": {"Vzz_1e21_V_per_m2": 0.096, "asymmetry": 0.0, "Vzz_axis": "along c (towards a neighbouring Th)", "isotope": "17O", "quadrupole_coupling_size_MHz": 0.059, "highest_NQR_line_MHz": 0.018}}}, "ground_state": {"method": "r²SCAN", "program": "dft", "energy_above_hull_meV_per_atom": 7, "magnetic_order": "none"}, "notes_on_the_results": {"notes": ["By Löwdin's projections, O1's p orbital along the axis of Vzz holds 1.61 electrons, and the two across it 1.63 each on average; O2's p orbital along the axis of Vzz holds 1.62 electrons, and the two across it 1.61 each on average; O3's p orbital along the axis of Vzz holds 1.63 electrons, and the two across it 1.63 each on average. These counts move charge from anions to cations, so they compare only between sites with like neighbours, and to about 0.03 electron. In our tests an imbalance of under 0.2 electron followed the gradient poorly."]}, "run_times": {"this_property": ["r²SCAN single point with electric field gradients (9 atoms, 400 k-points): 14 s on 4 vCPUs (AMD EPYC).", "r²SCAN single point (9 atoms, 400 k-points): 13 s on 4 vCPUs (AMD EPYC).", "Together these used 1.8 vCPU-minutes."]}}